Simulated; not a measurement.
{"material": "amorphous P₀.₆Ho₀.₄O₂.₁ on GaN", "family": "amorphous insulators on GaN and silicon carbide", "design": {"channel": "GaN", "host": "P", "guest": "Ho", "share": 0.4, "nitrogen": 0}, "what": "one periodic stack of amorphous P₀.₆Ho₀.₄O₂.₁ and GaN(0001), with two interfaces", "formula": "Ga120Ho14H18N120O85P22", "method": "Quenched from the melt with the learned potential PET-MAD, and partly relaxed in r²SCAN (our DFT code) with the channel's inner planes held. The barriers use this stack's line-up, HSE06 edges for the channel, and dielectric-dependent PBE0 edges for the vibrating glass. The channel is two mirrored halves, whose backs are capped with hydrogen and face each other across a gap.", "check_against_measurements": {"summary": "Barriers for holes were compared with 18 photoemission values from three groups, mostly of simple oxides on GaN. A change of insulator within one group's values was 0.63 eV off, against 1.03 eV for predicting no change, but among the metal oxides alone it was hardly better than predicting no change. Barriers for electrons failed the same check (1.6 eV off, no better than no change), and oxynitrides, the interface's own dipole and the other properties are unchecked.", "properties": {"barrier for holes": {"bar": "missed, with an error in a change of 0.63 eV, where 0.5 was allowed and predicting no change gives 1.03", "least_change_taken_as_resolved": "0.65 eV"}}, "failed": {"barrier for electrons": "an error in a change of 1.63 eV, against a bar of 0.50 and 1.60 for predicting no change"}}, "known_limit": "Against 12 measured cases on GaN and SiC, ten of this method's conduction edges were within about 0.8 eV, as often high as low. MgO's was about 3 eV too low, and that of an oxide of Al and Ti 1.5 eV too high. So a change in the barrier for electrons between insulators was no better than predicting none. Where our DFT code holds a lanthanide's 4f shell in the core, it uses pslibrary's PAW files with an added f projector. That projector was set by agreement with VASP, so a repeat in VASP isn't wholly independent.", "caveats": ["The learned potential treated Ho as Y. DFT has Ho with its 4f shell in the core, so the edges leave out any 4f levels.", "By our own rule, a cell is partly crystallised if its cations' strongest Bragg peak is over half a perfect crystal's. Glassy ones have 0.15 to 0.4 of it, and some lie between.", "The hybrid's gaps of these glasses can miss those of real films by about 2 eV either way. Silica's is 9.9 eV against a measured 8.9 (Afanas'ev and Stesmans, 2000), and MgO's barriers on GaN are 2.3 eV for holes and 0.1 for electrons, against a measured 1.2 and 2.8 (Supardan and colleagues, 2019)."], "quench_ps": 13.8, "partly_crystallised": false, "strongest_bragg_peak_of_the_cations": 0.246, "barriers_ev": {"electrons": 3.888, "holes": 1.52}, "r2scan_gap_at_one_k_point_ev": 2.324, "largest_force_left_ev_angstrom": 0.055, "structure_from_learned_potential": {"lattice_angstrom": [[9.567, 5.524, 0.0], [-9.567, 5.524, 0.0], [0.0, 0.0, 46.727]], "sites_fractional": [["Ga", 0.0149, 0.4957, 0.6018], ["Ga", 0.1692, 0.8363, 0.6005], ["Ga", 0.0035, 0.003, 0.5992], ["Ga", 0.1609, 0.3405, 0.604], ["Ga", 0.3318, 0.6666, 0.6028], ["Ga", 0.3327, 0.17, 0.597], ["Ga", 0.5028, 0.506, 0.5997], ["Ga", 0.6654, 0.8336, 0.598], ["Ga", 0.4975, 0.0017, 0.5963], ["Ga", 0.6685, 0.3358, 0.6005], ["Ga", 0.8308, 0.6682, 0.6019], ["Ga", 0.8258, 0.1684, 0.6003], ["N", 0.1692, 0.67, 0.5871], ["N", 0.3298, 0.0019, 0.5849], ["N", 0.1665, 0.1739, 0.586], ["N", 0.3327, 0.5013, 0.5883], ["N", 0.4981, 0.8328, 0.5859], ["N", 0.5035, 0.3384, 0.5871], ["N", 0.6693, 0.6682, 0.5849], ["N", 0.8341, 0.0037, 0.5879], ["N", 0.6632, 0.1688, 0.5855], ["N", 0.8421, 0.503, 0.59], ["N", 0.9994, 0.8315, 0.5877], ["N", 0.9922, 0.3239, 0.5853], ["Ga", 0.1673, 0.6669, 0.5454], ["Ga", 0.332, 0.9996, 0.5438], ["Ga", 0.1661, 0.1686, 0.5448], ["Ga", 0.3323, 0.4998, 0.5459], ["Ga", 0.4989, 0.8319, 0.5445], ["Ga", 0.501, 0.3345, 0.5448], ["Ga", 0.6673, 0.6665, 0.5441], ["Ga", 0.8339, 0.0014, 0.5451], ["Ga", 0.6671, 0.1675, 0.5441], ["Ga", 0.8358, 0.5011, 0.5462], ["Ga", 0.9998, 0.8324, 0.5453], ["Ga", 0.9996, 0.332, 0.5446], ["N", 0.0, 0.5, 0.5312], ["N", 0.1667, 0.8333, 0.5312], ["N", 0.0, 0.0, 0.5312], ["N", 0.1667, 0.3333, 0.5312], ["N", 0.3333, 0.6667, 0.5312], ["N", 0.3333, 0.1667, 0.5312], ["N", 0.5, 0.5, 0.5312], ["N", 0.6667, 0.8333, 0.5312], ["N", 0.5, 0.0, 0.5312], ["N", 0.6667, 0.3333, 0.5312], ["N", 0.8333, 0.6667, 0.5312], ["N", 0.8333, 0.1667, 0.5312], ["Ga", 0.0, 0.5, 0.4893], ["Ga", 0.1667, 0.8333, 0.4893], ["Ga", 0.0, 0.0, 0.4893], ["Ga", 0.1667, 0.3333, 0.4893], ["Ga", 0.3333, 0.6667, 0.4893], ["Ga", 0.3333, 0.1667, 0.4893], ["Ga", 0.5, 0.5, 0.4893], ["Ga", 0.6667, 0.8333, 0.4893], ["Ga", 0.5, 0.0, 0.4893], ["Ga", 0.6667, 0.3333, 0.4893], ["Ga", 0.8333, 0.6667, 0.4893], ["Ga", 0.8333, 0.1667, 0.4893], ["N", 0.1667, 0.6667, 0.4756], ["N", 0.3333, 1.0, 0.4756], ["N", 0.1667, 0.1667, 0.4756], ["N", 0.3333, 0.5, 0.4756], ["N", 0.5, 0.8333, 0.4756], ["N", 0.5, 0.3333, 0.4756], ["N", 0.6667, 0.6667, 0.4756], ["N", 0.8333, 1.0, 0.4756], ["N", 0.6667, 0.1667, 0.4756], ["N", 0.8333, 0.5, 0.4756], ["N", 0.0, 0.8333, 0.4756], ["N", 1.0, 0.3333, 0.4756], ["Ga", 0.1667, 0.6667, 0.4337], ["Ga", 0.3333, 1.0, 0.4337], ["Ga", 0.1667, 0.1667, 0.4337], ["Ga", 0.3333, 0.5, 0.4337], ["Ga", 0.5, 0.8333, 0.4337], ["Ga", 0.5, 0.3333, 0.4337], ["Ga", 0.6667, 0.6667, 0.4337], ["Ga", 0.8333, 1.0, 0.4337], ["Ga", 0.6667, 0.1667, 0.4337], ["Ga", 0.8333, 0.5, 0.4337], ["Ga", 0.0, 0.8333, 0.4337], ["Ga", 1.0, 0.3333, 0.4337], ["N", 0.0, 0.5, 0.42], ["N", 0.1667, 0.8333, 0.42], ["N", 0.0, 0.0, 0.42], ["N", 0.1667, 0.3333, 0.42], ["N", 0.3333, 0.6667, 0.42], ["N", 0.3333, 0.1667, 0.42], ["N", 0.5, 0.5, 0.42], ["N", 0.6667, 0.8333, 0.42], ["N", 0.5, 0.0, 0.42], ["N", 0.6667, 0.3333, 0.42], ["N", 0.8333, 0.6667, 0.42], ["N", 0.8333, 0.1667, 0.42], ["Ga", 0.0, 0.5, 0.3781], ["Ga", 0.1667, 0.8333, 0.3781], ["Ga", 0.0, 0.0, 0.3781], ["Ga", 0.1667, 0.3333, 0.3781], ["Ga", 0.3333, 0.6667, 0.3781], ["Ga", 0.3333, 0.1667, 0.3781], ["Ga", 0.5, 0.5, 0.3781], ["Ga", 0.6667, 0.8333, 0.3781], ["Ga", 0.5, 0.0, 0.3781], ["Ga", 0.6667, 0.3333, 0.3781], ["Ga", 0.8333, 0.6667, 0.3781], ["Ga", 0.8333, 0.1667, 0.3781], ["N", 0.1667, 0.6667, 0.3644], ["N", 0.3333, 1.0, 0.3644], ["N", 0.1667, 0.1667, 0.3644], ["N", 0.3333, 0.5, 0.3644], ["N", 0.5, 0.8333, 0.3644], ["N", 0.5, 0.3333, 0.3644], ["N", 0.6667, 0.6667, 0.3644], ["N", 0.8333, 1.0, 0.3644], ["N", 0.6667, 0.1667, 0.3644], ["N", 0.8333, 0.5, 0.3644], ["N", 0.0, 0.8333, 0.3644], ["N", 1.0, 0.3333, 0.3644], ["H", 0.3333, 1.0, 0.3426], ["H", 0.1667, 0.1667, 0.3426], ["H", 0.3333, 0.5, 0.3426], ["H", 0.5, 0.8333, 0.3426], ["H", 0.6667, 0.6667, 0.3426], ["H", 0.6667, 0.1667, 0.3426], ["H", 0.8333, 0.5, 0.3426], ["H", 0.0, 0.8333, 0.3426], ["H", 1.0, 0.3333, 0.3426], ["Ga", 0.0009, 0.4953, 0.0008], ["Ga", 0.1699, 0.8329, 0.9998], ["Ga", 0.9842, 0.9854, 0.9977], ["Ga", 0.17, 0.3333, 0.0005], ["Ga", 0.3336, 0.6675, 0.0005], ["Ga", 0.3302, 0.1624, 0.0015], ["Ga", 0.5044, 0.5001, 0.9969], ["Ga", 0.6628, 0.8378, 0.0011], ["Ga", 0.5009, 0.0032, 0.0018], ["Ga", 0.6683, 0.3502, 0.0015], ["Ga", 0.8208, 0.6508, 0.0006], ["Ga", 0.8312, 0.1698, 0.0005], ["N", 0.163, 0.6649, 0.0136], ["N", 0.3315, 0.9981, 0.0151], ["N", 0.1574, 0.1565, 0.0113], ["N", 0.3368, 0.4996, 0.0134], ["N", 0.4989, 0.8372, 0.0147], ["N", 0.4925, 0.3313, 0.0139], ["N", 0.6635, 0.6706, 0.0131], ["N", 0.8317, 0.0038, 0.0138], ["N", 0.6659, 0.1757, 0.0131], ["N", 0.8415, 0.4996, 0.0162], ["N", 0.9953, 0.8244, 0.0114], ["N", 0.0028, 0.3303, 0.0138], ["Ga", 0.166, 0.6665, 0.0554], ["Ga", 0.3331, 0.9995, 0.0563], ["Ga", 0.1647, 0.1649, 0.0548], ["Ga", 0.3346, 0.5002, 0.0551], ["Ga", 0.4998, 0.8335, 0.056], ["Ga", 0.499, 0.3337, 0.0557], ["Ga", 0.6655, 0.6667, 0.0553], ["Ga", 0.8337, 0.0007, 0.0555], ["Ga", 0.6668, 0.1682, 0.0555], ["Ga", 0.835, 0.5002, 0.0568], ["Ga", 0.9997, 0.8321, 0.0546], ["Ga", 0.0006, 0.3331, 0.0557], ["N", 0.0, 0.5, 0.0693], ["N", 0.1667, 0.8333, 0.0693], ["N", 0.0, 0.0, 0.0693], ["N", 0.1667, 0.3333, 0.0693], ["N", 0.3333, 0.6667, 0.0693], ["N", 0.3333, 0.1667, 0.0693], ["N", 0.5, 0.5, 0.0693], ["N", 0.6667, 0.8333, 0.0693], ["N", 0.5, 0.0, 0.0693], ["N", 0.6667, 0.3333, 0.0693], ["N", 0.8333, 0.6667, 0.0693], ["N", 0.8333, 0.1667, 0.0693], ["Ga", 0.0, 0.5, 0.1112], ["Ga", 0.1667, 0.8333, 0.1112], ["Ga", 0.0, 0.0, 0.1112], ["Ga", 0.1667, 0.3333, 0.1112], ["Ga", 0.3333, 0.6667, 0.1112], ["Ga", 0.3333, 0.1667, 0.1112], ["Ga", 0.5, 0.5, 0.1112], ["Ga", 0.6667, 0.8333, 0.1112], ["Ga", 0.5, 0.0, 0.1112], ["Ga", 0.6667, 0.3333, 0.1112], ["Ga", 0.8333, 0.6667, 0.1112], ["Ga", 0.8333, 0.1667, 0.1112], ["N", 0.1667, 0.6667, 0.1249], ["N", 0.3333, 1.0, 0.1249], ["N", 0.1667, 0.1667, 0.1249], ["N", 0.3333, 0.5, 0.1249], ["N", 0.5, 0.8333, 0.1249], ["N", 0.5, 0.3333, 0.1249], ["N", 0.6667, 0.6667, 0.1249], ["N", 0.8333, 1.0, 0.1249], ["N", 0.6667, 0.1667, 0.1249], ["N", 0.8333, 0.5, 0.1249], ["N", 0.0, 0.8333, 0.1249], ["N", 1.0, 0.3333, 0.1249], ["Ga", 0.1667, 0.6667, 0.1667], ["Ga", 0.3333, 1.0, 0.1667], ["Ga", 0.1667, 0.1667, 0.1667], ["Ga", 0.3333, 0.5, 0.1667], ["Ga", 0.5, 0.8333, 0.1667], ["Ga", 0.5, 0.3333, 0.1667], ["Ga", 0.6667, 0.6667, 0.1667], ["Ga", 0.8333, 1.0, 0.1667], ["Ga", 0.6667, 0.1667, 0.1667], ["Ga", 0.8333, 0.5, 0.1667], ["Ga", 0.0, 0.8333, 0.1667], ["Ga", 1.0, 0.3333, 0.1667], ["N", 0.0, 0.5, 0.1804], ["N", 0.1667, 0.8333, 0.1804], ["N", 0.0, 0.0, 0.1804], ["N", 0.1667, 0.3333, 0.1804], ["N", 0.3333, 0.6667, 0.1804], ["N", 0.3333, 0.1667, 0.1804], ["N", 0.5, 0.5, 0.1804], ["N", 0.6667, 0.8333, 0.1804], ["N", 0.5, 0.0, 0.1804], ["N", 0.6667, 0.3333, 0.1804], ["N", 0.8333, 0.6667, 0.1804], ["N", 0.8333, 0.1667, 0.1804], ["Ga", 0.0, 0.5, 0.2223], ["Ga", 0.1667, 0.8333, 0.2223], ["Ga", 0.0, 0.0, 0.2223], ["Ga", 0.1667, 0.3333, 0.2223], ["Ga", 0.3333, 0.6667, 0.2223], ["Ga", 0.3333, 0.1667, 0.2223], ["Ga", 0.5, 0.5, 0.2223], ["Ga", 0.6667, 0.8333, 0.2223], ["Ga", 0.5, 0.0, 0.2223], ["Ga", 0.6667, 0.3333, 0.2223], ["Ga", 0.8333, 0.6667, 0.2223], ["Ga", 0.8333, 0.1667, 0.2223], ["N", 0.1667, 0.6667, 0.236], ["N", 0.3333, 1.0, 0.236], ["N", 0.1667, 0.1667, 0.236], ["N", 0.3333, 0.5, 0.236], ["N", 0.5, 0.8333, 0.236], ["N", 0.5, 0.3333, 0.236], ["N", 0.6667, 0.6667, 0.236], ["N", 0.8333, 1.0, 0.236], ["N", 0.6667, 0.1667, 0.236], ["N", 0.8333, 0.5, 0.236], ["N", 0.0, 0.8333, 0.236], ["N", 1.0, 0.3333, 0.236], ["H", 0.3333, 1.0, 0.2579], ["H", 0.1667, 0.1667, 0.2579], ["H", 0.3333, 0.5, 0.2579], ["H", 0.5, 0.8333, 0.2579], ["H", 0.6667, 0.6667, 0.2579], ["H", 0.6667, 0.1667, 0.2579], ["H", 0.8333, 0.5, 0.2579], ["H", 0.0, 0.8333, 0.2579], ["H", 1.0, 0.3333, 0.2579], ["Ho", 0.4945, 0.8168, 0.792], ["P", 0.2338, 0.6704, 0.8459], ["O", 0.5725, 0.2002, 0.8347], ["O", 0.4581, 0.542, 0.7241], ["O", 0.1574, 0.2539, 0.6431], ["O", 0.3728, 0.016, 0.9178], ["O", 0.6882, 0.4999, 0.975], ["O", 0.2433, 0.3989, 0.6974], ["O", 0.1859, 0.341, 0.9602], ["O", 0.2504, 0.8699, 0.7377], ["O", 0.9396, 0.2952, 0.9171], ["P", 0.7816, 0.8707, 0.942], ["O", 0.2856, 0.6612, 0.8765], ["P", 0.5761, 0.0682, 0.847], ["O", 0.3908, 0.8978, 0.6816], ["O", 0.6705, 0.8756, 0.9623], ["P", 0.3829, 0.3528, 0.8868], ["O", 0.8914, 0.4078, 0.6697], ["O", 0.33, 0.7018, 0.7215], ["O", 0.1303, 0.804, 0.9018], ["O", 0.0575, 0.9916, 0.8678], ["O", 0.2273, 0.8831, 0.9602], ["Ho", 0.8322, 0.8103, 0.7583], ["O", 0.9586, 0.1821, 0.7316], ["O", 0.8803, 0.9916, 0.8343], ["P", 0.9414, 0.5698, 0.7516], ["O", 0.9059, 0.6116, 0.8771], ["Ho", 0.2917, 0.7384, 0.9239], ["O", 0.6294, 0.2692, 0.7825], ["O", 0.8136, 0.9786, 0.9188], ["O", 0.4194, 0.554, 0.7783], ["P", 0.8624, 0.0565, 0.7101], ["P", 0.0003, 0.6564, 0.9035], ["O", 0.1213, 0.465, 0.6301], ["O", 0.3018, 0.064, 0.772], ["P", 0.0352, 0.0868, 0.8477], ["O", 0.9646, 0.5739, 0.7835], ["O", 0.5322, 0.4725, 0.8939], ["Ho", 0.6599, 0.0461, 0.9157], ["O", 0.3194, 0.4251, 0.8696], ["O", 0.307, 0.2944, 0.7396], ["O", 0.7413, 0.3282, 0.9325], ["O", 0.6384, 0.6962, 0.6818], ["O", 0.4324, 0.9805, 0.8604], ["O", 0.4669, 0.3241, 0.8096], ["O", 0.5113, 0.8322, 0.9071], ["Ho", 0.2692, 0.2475, 0.7857], ["O", 0.3608, 0.6967, 0.8282], ["O", 0.5854, 0.763, 0.7483], ["O", 0.6664, 0.8172, 0.6371], ["O", 0.2972, 0.5211, 0.9198], ["P", 0.3549, 0.3829, 0.713], ["O", 0.8651, 0.9245, 0.7171], ["Ho", 0.2488, 0.9832, 0.8734], ["O", 0.3707, 0.7344, 0.6415], ["P", 0.3589, 0.8634, 0.65], ["P", 0.3714, 0.0139, 0.7516], ["O", 0.6605, 0.2059, 0.6845], ["O", 0.5974, 0.991, 0.8227], ["O", 0.5261, 0.5495, 0.6384], ["P", 0.6572, 0.6826, 0.6502], ["O", 0.099, 0.5246, 0.8422], ["O", 0.4507, 0.4794, 0.9562], ["O", 0.8417, 0.4266, 0.7395], ["P", 0.5996, 0.3157, 0.8109], ["O", 0.8815, 0.7733, 0.8179], ["O", 0.8178, 0.15, 0.7743], ["O", 0.3529, 0.1487, 0.9615], ["O", 0.0496, 0.9968, 0.6374], ["O", 0.9223, 0.6903, 0.7421], ["O", 0.2158, 0.8417, 0.64], ["O", 0.6843, 0.7575, 0.8507], ["O", 0.4454, 0.3492, 0.6939], ["O", 0.0277, 0.2045, 0.8627], ["O", 0.6514, 0.5846, 0.7593], ["O", 0.7233, 0.4467, 0.8229], ["P", 0.1732, 0.1243, 0.6514], ["O", 0.088, 0.2904, 0.7777], ["Ho", 0.5358, 0.8017, 0.7025], ["O", 0.4764, 0.9999, 0.6356], ["O", 0.2766, 0.7182, 0.7738], ["Ho", 0.5034, 0.6753, 0.8796], ["Ho", 0.1043, 0.407, 0.8831], ["O", 0.8132, 0.1854, 0.9609], ["P", 0.7558, 0.2846, 0.6591], ["O", 0.9684, 0.0328, 0.7715], ["Ho", 0.0619, 0.352, 0.6716], ["P", 0.8728, 0.3243, 0.9427], ["P", 0.5256, 0.6005, 0.7549], ["Ho", 0.6953, 0.5141, 0.9285], ["O", 0.7888, 0.6755, 0.6409], ["O", 0.7068, 0.8262, 0.7989], ["O", 0.1798, 0.7738, 0.8423], ["P", 0.3102, 0.4208, 0.9403], ["O", 0.9672, 0.4497, 0.9617], ["O", 0.0883, 0.6061, 0.7358], ["O", 0.1979, 0.1036, 0.682], ["O", 0.3228, 0.6814, 0.9634], ["O", 0.1429, 0.1366, 0.8239], ["O", 0.7146, 0.7233, 0.9293], ["O", 0.3036, 0.3066, 0.9179], ["Ho", 0.6914, 0.2025, 0.7449], ["P", 0.7863, 0.8315, 0.8262], ["O", 0.8031, 0.1995, 0.6395], ["O", 0.3176, 0.1574, 0.637], ["P", 0.3584, 0.0214, 0.95], ["O", 0.912, 0.9058, 0.961], ["O", 0.9169, 0.6469, 0.9302], ["P", 0.241, 0.7211, 0.7432], ["O", 0.9204, 0.1249, 0.6816], ["O", 0.4927, 0.0223, 0.9615], ["O", 0.7084, 0.0232, 0.7151], ["O", 0.6596, 0.3209, 0.6404], ["O", 0.6856, 0.117, 0.8707], ["Ho", 0.9367, 0.6081, 0.8287], ["O", 0.45, 0.116, 0.7268], ["P", 0.9584, 0.1643, 0.7669], ["O", 0.0665, 0.5634, 0.9078], ["O", 0.4849, 0.9844, 0.7635], ["O", 0.3685, 0.2207, 0.8754], ["Ho", 0.4353, 0.1573, 0.6801]]}, "structure_after_r2scan": {"lattice_angstrom": [[9.567, 5.524, 0.0], [-9.567, 5.524, 0.0], [0.0, 0.0, 46.727]], "sites_fractional": [["Ga", 0.017, 0.4957, 0.602], ["Ga", 0.1713, 0.8364, 0.6011], ["Ga", 0.006, 0.0039, 0.5998], ["Ga", 0.1624, 0.3413, 0.6044], ["Ga", 0.3336, 0.6672, 0.6029], ["Ga", 0.3354, 0.1705, 0.598], ["Ga", 0.5042, 0.5063, 0.6001], ["Ga", 0.6673, 0.8344, 0.5984], ["Ga", 0.4994, 0.0021, 0.5968], ["Ga", 0.6718, 0.3363, 0.6008], ["Ga", 0.8319, 0.6684, 0.6024], ["Ga", 0.8277, 0.1681, 0.6005], ["N", 0.171, 0.6703, 0.5873], ["N", 0.3314, 0.0024, 0.5853], ["N", 0.1692, 0.1749, 0.5866], ["N", 0.3343, 0.5018, 0.5884], ["N", 0.5002, 0.8335, 0.586], ["N", 0.5058, 0.339, 0.5876], ["N", 0.6706, 0.6686, 0.5852], ["N", 0.8365, 0.0038, 0.588], ["N", 0.6648, 0.1689, 0.5856], ["N", 0.8443, 0.5045, 0.5899], ["N", 0.0013, 0.8321, 0.5881], ["N", 0.9939, 0.3243, 0.5854], ["Ga", 0.1675, 0.6671, 0.5455], ["Ga", 0.3322, 0.9998, 0.5441], ["Ga", 0.1667, 0.1689, 0.5452], ["Ga", 0.3325, 0.4998, 0.546], ["Ga", 0.4992, 0.8321, 0.5447], ["Ga", 0.5013, 0.3346, 0.5451], ["Ga", 0.6674, 0.6666, 0.5444], ["Ga", 0.8343, 0.0014, 0.5453], ["Ga", 0.6672, 0.1675, 0.5443], ["Ga", 0.8362, 0.5015, 0.5464], ["Ga", 0.0, 0.8324, 0.5456], ["Ga", 0.9997, 0.332, 0.5447], ["N", 0.0, 0.5, 0.5312], ["N", 0.1667, 0.8333, 0.5312], ["N", 0.0, 0.0, 0.5312], ["N", 0.1667, 0.3333, 0.5312], ["N", 0.3333, 0.6667, 0.5312], ["N", 0.3333, 0.1667, 0.5312], ["N", 0.5, 0.5, 0.5312], ["N", 0.6667, 0.8333, 0.5312], ["N", 0.5, 0.0, 0.5312], ["N", 0.6667, 0.3333, 0.5312], ["N", 0.8333, 0.6667, 0.5312], ["N", 0.8333, 0.1667, 0.5312], ["Ga", 0.0, 0.5, 0.4893], ["Ga", 0.1667, 0.8333, 0.4893], ["Ga", 0.0, 0.0, 0.4893], ["Ga", 0.1667, 0.3333, 0.4893], ["Ga", 0.3333, 0.6667, 0.4893], ["Ga", 0.3333, 0.1667, 0.4893], ["Ga", 0.5, 0.5, 0.4893], ["Ga", 0.6667, 0.8333, 0.4893], ["Ga", 0.5, 0.0, 0.4893], ["Ga", 0.6667, 0.3333, 0.4893], ["Ga", 0.8333, 0.6667, 0.4893], ["Ga", 0.8333, 0.1667, 0.4893], ["N", 0.1667, 0.6667, 0.4756], ["N", 0.3333, 1.0, 0.4756], ["N", 0.1667, 0.1667, 0.4756], ["N", 0.3333, 0.5, 0.4756], ["N", 0.5, 0.8333, 0.4756], ["N", 0.5, 0.3333, 0.4756], ["N", 0.6667, 0.6667, 0.4756], ["N", 0.8333, 1.0, 0.4756], ["N", 0.6667, 0.1667, 0.4756], ["N", 0.8333, 0.5, 0.4756], ["N", 0.0, 0.8333, 0.4756], ["N", 1.0, 0.3333, 0.4756], ["Ga", 0.1667, 0.6667, 0.4337], ["Ga", 0.3333, 1.0, 0.4337], ["Ga", 0.1667, 0.1667, 0.4337], ["Ga", 0.3333, 0.5, 0.4337], ["Ga", 0.5, 0.8333, 0.4337], ["Ga", 0.5, 0.3333, 0.4337], ["Ga", 0.6667, 0.6667, 0.4337], ["Ga", 0.8333, 1.0, 0.4337], ["Ga", 0.6667, 0.1667, 0.4337], ["Ga", 0.8333, 0.5, 0.4337], ["Ga", 0.0, 0.8333, 0.4337], ["Ga", 1.0, 0.3333, 0.4337], ["N", 0.0, 0.5, 0.42], ["N", 0.1667, 0.8333, 0.42], ["N", 0.0, 0.0, 0.42], ["N", 0.1667, 0.3333, 0.42], ["N", 0.3333, 0.6667, 0.42], ["N", 0.3333, 0.1667, 0.42], ["N", 0.5, 0.5, 0.42], ["N", 0.6667, 0.8333, 0.42], ["N", 0.5, 0.0, 0.42], ["N", 0.6667, 0.3333, 0.42], ["N", 0.8333, 0.6667, 0.42], ["N", 0.8333, 0.1667, 0.42], ["Ga", 0.0, 0.5, 0.3781], ["Ga", 0.1667, 0.8333, 0.3781], ["Ga", 0.0, 0.0, 0.3781], ["Ga", 0.1667, 0.3333, 0.3781], ["Ga", 0.3333, 0.6667, 0.3781], ["Ga", 0.3333, 0.1667, 0.3781], ["Ga", 0.5, 0.5, 0.3781], ["Ga", 0.6667, 0.8333, 0.3781], ["Ga", 0.5, 0.0, 0.3781], ["Ga", 0.6667, 0.3333, 0.3781], ["Ga", 0.8333, 0.6667, 0.3781], ["Ga", 0.8333, 0.1667, 0.3781], ["N", 0.1667, 0.6667, 0.3644], ["N", 0.3333, 1.0, 0.3644], ["N", 0.1667, 0.1667, 0.3644], ["N", 0.3333, 0.5, 0.3644], ["N", 0.5, 0.8333, 0.3644], ["N", 0.5, 0.3333, 0.3644], ["N", 0.6667, 0.6667, 0.3644], ["N", 0.8333, 1.0, 0.3644], ["N", 0.6667, 0.1667, 0.3644], ["N", 0.8333, 0.5, 0.3644], ["N", 0.0, 0.8333, 0.3644], ["N", 1.0, 0.3333, 0.3644], ["H", 0.3333, 1.0, 0.3426], ["H", 0.1667, 0.1667, 0.3426], ["H", 0.3333, 0.5, 0.3426], ["H", 0.5, 0.8333, 0.3426], ["H", 0.6667, 0.6667, 0.3426], ["H", 0.6667, 0.1667, 0.3426], ["H", 0.8333, 0.5, 0.3426], ["H", 0.0, 0.8333, 0.3426], ["H", 1.0, 0.3333, 0.3426], ["Ga", 0.0002, 0.4936, 0.0005], ["Ga", 0.1692, 0.8313, 0.9995], ["Ga", 0.9853, 0.9857, 0.998], ["Ga", 0.1695, 0.3323, 0.0007], ["Ga", 0.3333, 0.6664, 0.0003], ["Ga", 0.3308, 0.1613, 0.001], ["Ga", 0.5028, 0.499, 0.9968], ["Ga", 0.6629, 0.8366, 0.0008], ["Ga", 0.501, 0.0021, 0.0015], ["Ga", 0.6684, 0.35, 0.0005], ["Ga", 0.8202, 0.649, 0.9996], ["Ga", 0.8312, 0.1688, 0.0002], ["N", 0.1625, 0.6636, 0.0135], ["N", 0.3319, 0.9971, 0.0149], ["N", 0.1588, 0.1559, 0.0115], ["N", 0.336, 0.4987, 0.0136], ["N", 0.4997, 0.8367, 0.0146], ["N", 0.4928, 0.3307, 0.0136], ["N", 0.6634, 0.669, 0.0128], ["N", 0.8317, 0.0029, 0.0138], ["N", 0.6657, 0.175, 0.0128], ["N", 0.8409, 0.4987, 0.016], ["N", 0.9952, 0.8235, 0.0114], ["N", 0.0024, 0.329, 0.014], ["Ga", 0.1657, 0.6662, 0.0553], ["Ga", 0.3331, 0.9994, 0.0561], ["Ga", 0.165, 0.1648, 0.0547], ["Ga", 0.3345, 0.5002, 0.055], ["Ga", 0.4999, 0.8336, 0.0559], ["Ga", 0.499, 0.3337, 0.0554], ["Ga", 0.6655, 0.6665, 0.055], ["Ga", 0.8335, 0.0007, 0.0554], ["Ga", 0.6667, 0.1684, 0.0552], ["Ga", 0.8349, 0.5002, 0.0565], ["Ga", 0.9994, 0.8315, 0.0544], ["Ga", 0.0004, 0.3329, 0.0556], ["N", 0.0, 0.5, 0.0693], ["N", 0.1667, 0.8333, 0.0693], ["N", 0.0, 0.0, 0.0693], ["N", 0.1667, 0.3333, 0.0693], ["N", 0.3333, 0.6667, 0.0693], ["N", 0.3333, 0.1667, 0.0693], ["N", 0.5, 0.5, 0.0693], ["N", 0.6667, 0.8333, 0.0693], ["N", 0.5, 0.0, 0.0693], ["N", 0.6667, 0.3333, 0.0693], ["N", 0.8333, 0.6667, 0.0693], ["N", 0.8333, 0.1667, 0.0693], ["Ga", 0.0, 0.5, 0.1112], ["Ga", 0.1667, 0.8333, 0.1112], ["Ga", 0.0, 0.0, 0.1112], ["Ga", 0.1667, 0.3333, 0.1112], ["Ga", 0.3333, 0.6667, 0.1112], ["Ga", 0.3333, 0.1667, 0.1112], ["Ga", 0.5, 0.5, 0.1112], ["Ga", 0.6667, 0.8333, 0.1112], ["Ga", 0.5, 0.0, 0.1112], ["Ga", 0.6667, 0.3333, 0.1112], ["Ga", 0.8333, 0.6667, 0.1112], ["Ga", 0.8333, 0.1667, 0.1112], ["N", 0.1667, 0.6667, 0.1249], ["N", 0.3333, 1.0, 0.1249], ["N", 0.1667, 0.1667, 0.1249], ["N", 0.3333, 0.5, 0.1249], ["N", 0.5, 0.8333, 0.1249], ["N", 0.5, 0.3333, 0.1249], ["N", 0.6667, 0.6667, 0.1249], ["N", 0.8333, 1.0, 0.1249], ["N", 0.6667, 0.1667, 0.1249], ["N", 0.8333, 0.5, 0.1249], ["N", 0.0, 0.8333, 0.1249], ["N", 1.0, 0.3333, 0.1249], ["Ga", 0.1667, 0.6667, 0.1667], ["Ga", 0.3333, 1.0, 0.1667], ["Ga", 0.1667, 0.1667, 0.1667], ["Ga", 0.3333, 0.5, 0.1667], ["Ga", 0.5, 0.8333, 0.1667], ["Ga", 0.5, 0.3333, 0.1667], ["Ga", 0.6667, 0.6667, 0.1667], ["Ga", 0.8333, 1.0, 0.1667], ["Ga", 0.6667, 0.1667, 0.1667], ["Ga", 0.8333, 0.5, 0.1667], ["Ga", 0.0, 0.8333, 0.1667], ["Ga", 1.0, 0.3333, 0.1667], ["N", 0.0, 0.5, 0.1804], ["N", 0.1667, 0.8333, 0.1804], ["N", 0.0, 0.0, 0.1804], ["N", 0.1667, 0.3333, 0.1804], ["N", 0.3333, 0.6667, 0.1804], ["N", 0.3333, 0.1667, 0.1804], ["N", 0.5, 0.5, 0.1804], ["N", 0.6667, 0.8333, 0.1804], ["N", 0.5, 0.0, 0.1804], ["N", 0.6667, 0.3333, 0.1804], ["N", 0.8333, 0.6667, 0.1804], ["N", 0.8333, 0.1667, 0.1804], ["Ga", 0.0, 0.5, 0.2223], ["Ga", 0.1667, 0.8333, 0.2223], ["Ga", 0.0, 0.0, 0.2223], ["Ga", 0.1667, 0.3333, 0.2223], ["Ga", 0.3333, 0.6667, 0.2223], ["Ga", 0.3333, 0.1667, 0.2223], ["Ga", 0.5, 0.5, 0.2223], ["Ga", 0.6667, 0.8333, 0.2223], ["Ga", 0.5, 0.0, 0.2223], ["Ga", 0.6667, 0.3333, 0.2223], ["Ga", 0.8333, 0.6667, 0.2223], ["Ga", 0.8333, 0.1667, 0.2223], ["N", 0.1667, 0.6667, 0.236], ["N", 0.3333, 1.0, 0.236], ["N", 0.1667, 0.1667, 0.236], ["N", 0.3333, 0.5, 0.236], ["N", 0.5, 0.8333, 0.236], ["N", 0.5, 0.3333, 0.236], ["N", 0.6667, 0.6667, 0.236], ["N", 0.8333, 1.0, 0.236], ["N", 0.6667, 0.1667, 0.236], ["N", 0.8333, 0.5, 0.236], ["N", 0.0, 0.8333, 0.236], ["N", 1.0, 0.3333, 0.236], ["H", 0.3333, 1.0, 0.2579], ["H", 0.1667, 0.1667, 0.2579], ["H", 0.3333, 0.5, 0.2579], ["H", 0.5, 0.8333, 0.2579], ["H", 0.6667, 0.6667, 0.2579], ["H", 0.6667, 0.1667, 0.2579], ["H", 0.8333, 0.5, 0.2579], ["H", 0.0, 0.8333, 0.2579], ["H", 1.0, 0.3333, 0.2579], ["Ho", 0.5041, 0.8106, 0.7941], ["P", 0.2288, 0.6641, 0.8465], ["O", 0.6215, 0.2172, 0.8365], ["O", 0.4608, 0.5338, 0.7279], ["O", 0.1652, 0.2564, 0.6446], ["O", 0.3693, 0.008, 0.9173], ["O", 0.6894, 0.4975, 0.9738], ["O", 0.2448, 0.3872, 0.7016], ["O", 0.1833, 0.3346, 0.9607], ["O", 0.2659, 0.8647, 0.7382], ["O", 0.9417, 0.2911, 0.9172], ["P", 0.7855, 0.8683, 0.9421], ["O", 0.2801, 0.6531, 0.8771], ["P", 0.5764, 0.0651, 0.848], ["O", 0.3954, 0.8963, 0.6821], ["O", 0.6721, 0.8734, 0.9619], ["P", 0.385, 0.3514, 0.8877], ["O", 0.8964, 0.3952, 0.6714], ["O", 0.3411, 0.6964, 0.7218], ["O", 0.1288, 0.7982, 0.9014], ["O", 0.0483, 0.9919, 0.8756], ["O", 0.2262, 0.878, 0.9601], ["Ho", 0.8408, 0.8108, 0.7581], ["O", 0.9721, 0.1841, 0.7349], ["O", 0.8815, 0.985, 0.8376], ["P", 0.9543, 0.5682, 0.7549], ["O", 0.8945, 0.5999, 0.8801], ["Ho", 0.2886, 0.731, 0.9236], ["O", 0.6323, 0.2657, 0.7839], ["O", 0.8126, 0.9727, 0.9186], ["O", 0.4479, 0.5804, 0.7818], ["P", 0.8763, 0.0645, 0.7123], ["P", 0.9996, 0.6519, 0.905], ["O", 0.1219, 0.4628, 0.6306], ["O", 0.3093, 0.0473, 0.7741], ["P", 0.0336, 0.0769, 0.8518], ["O", 0.9783, 0.5689, 0.7868], ["O", 0.5333, 0.4739, 0.8945], ["Ho", 0.6506, 0.0277, 0.9188], ["O", 0.3195, 0.4218, 0.8703], ["O", 0.3109, 0.2882, 0.7448], ["O", 0.7444, 0.3284, 0.9325], ["O", 0.6379, 0.698, 0.6825], ["O", 0.4222, 0.9957, 0.855], ["O", 0.4564, 0.2907, 0.813], ["O", 0.5041, 0.8185, 0.9074], ["Ho", 0.2586, 0.2078, 0.789], ["O", 0.3598, 0.6945, 0.8297], ["O", 0.6033, 0.7671, 0.7475], ["O", 0.6675, 0.8185, 0.6375], ["O", 0.2886, 0.515, 0.9204], ["P", 0.3571, 0.3742, 0.7177], ["O", 0.8769, 0.9304, 0.7181], ["Ho", 0.241, 0.9815, 0.8735], ["O", 0.3715, 0.733, 0.6416], ["P", 0.3627, 0.8631, 0.6504], ["P", 0.3844, 0.0058, 0.7531], ["O", 0.6578, 0.1977, 0.6835], ["O", 0.6019, 0.9822, 0.8255], ["O", 0.5255, 0.551, 0.6389], ["P", 0.6567, 0.6836, 0.6508], ["O", 0.095, 0.5174, 0.8431], ["O", 0.4472, 0.48, 0.9568], ["O", 0.8525, 0.4257, 0.7427], ["P", 0.6026, 0.3105, 0.8125], ["O", 0.8869, 0.7682, 0.8231], ["O", 0.8279, 0.1437, 0.7769], ["O", 0.3535, 0.1434, 0.9612], ["O", 0.0547, 0.0003, 0.6379], ["O", 0.9373, 0.6911, 0.7464], ["O", 0.2198, 0.8429, 0.6406], ["O", 0.6754, 0.7519, 0.8504], ["O", 0.4466, 0.3385, 0.6985], ["O", 0.0341, 0.2072, 0.8618], ["O", 0.6649, 0.5875, 0.7603], ["O", 0.7148, 0.455, 0.8219], ["P", 0.1794, 0.1253, 0.6524], ["O", 0.0979, 0.2812, 0.7826], ["Ho", 0.5492, 0.8123, 0.7039], ["O", 0.4802, 0.999, 0.6361], ["O", 0.2913, 0.7145, 0.7746], ["Ho", 0.493, 0.6663, 0.8778], ["Ho", 0.1055, 0.404, 0.8837], ["O", 0.8104, 0.1798, 0.9607], ["P", 0.76, 0.2785, 0.6593], ["O", 0.9847, 0.03, 0.7734], ["Ho", 0.0773, 0.3582, 0.6731], ["P", 0.8731, 0.3195, 0.9424], ["P", 0.5406, 0.6063, 0.7565], ["Ho", 0.704, 0.5144, 0.9273], ["O", 0.7878, 0.6758, 0.6414], ["O", 0.7235, 0.8279, 0.7992], ["O", 0.1733, 0.7659, 0.8434], ["P", 0.307, 0.4179, 0.9408], ["O", 0.9685, 0.4426, 0.962], ["O", 0.0988, 0.6022, 0.738], ["O", 0.2009, 0.0997, 0.6828], ["O", 0.3246, 0.6805, 0.9634], ["O", 0.1456, 0.1031, 0.8294], ["O", 0.7225, 0.7198, 0.9309], ["O", 0.3045, 0.3058, 0.9186], ["Ho", 0.7048, 0.2025, 0.7483], ["P", 0.7893, 0.8267, 0.828], ["O", 0.8023, 0.1902, 0.6396], ["O", 0.324, 0.1583, 0.6381], ["P", 0.3565, 0.0152, 0.9494], ["O", 0.9162, 0.9091, 0.9613], ["O", 0.9241, 0.6471, 0.9326], ["P", 0.2537, 0.7152, 0.7441], ["O", 0.9345, 0.1364, 0.6842], ["O", 0.4918, 0.0165, 0.9609], ["O", 0.7223, 0.0316, 0.7172], ["O", 0.6755, 0.3284, 0.6404], ["O", 0.6634, 0.0929, 0.8752], ["Ho", 0.9307, 0.5984, 0.8309], ["O", 0.461, 0.1115, 0.7289], ["P", 0.9699, 0.1605, 0.7699], ["O", 0.0653, 0.5585, 0.9086], ["O", 0.4996, 0.9791, 0.765], ["O", 0.3715, 0.2189, 0.877], ["Ho", 0.436, 0.1511, 0.683]]}, "definitions": "The barrier for holes is the channel's valence edge less the insulator's, and that for electrons is the insulator's conduction edge less the channel's. By our own rule, the glass's valence edge passes over one filled level for every 20 anions, which in oxides usually puts it 0.2 to 0.7 eV under the highest, and with nitrogen can put it further. Its conduction edge passes over up to as many empty levels that are spread over fewer than ten atoms.", "run_times": ["r²SCAN and HSE06 on the channel's crystal in our DFT code (4 atoms): 11 s on 16 vCPUs (Intel Xeon).", "melt, quench and vibrations of the glass with PET-MAD, 6 runs (105 atoms): 837 to 3,979 s each on 4 vCPUs (AMD EPYC, Intel Xeon).", "r²SCAN relaxation of the glass in our DFT code, 6 runs (105 atoms): 219 to 714 s each on 16 vCPUs (Intel Xeon).", "levels of the glass in our DFT code, once with HSE06 and twice with dielectric-dependent PBE0, 6 runs (105 atoms): 305 to 453 s each on 16 vCPUs (Intel Xeon).", "melt and quench of the insulator on the channel with PET-MAD, 10 runs (289 atoms): 990 to 1,743 s each on 16 vCPUs (AMD EPYC, Intel Xeon).", "r²SCAN relaxation of the stack in our DFT code, 10 runs (379 atoms): 553 to 1,644 s each on 16 vCPUs (Intel Xeon)."]}